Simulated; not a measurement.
{"material": "amorphous SiO₂/largely crystalline HfO₂ with an oxide layer of 50% B and 50% Zr", "family": "dipole layers between amorphous silica and largely crystalline hafnia", "design": {"dopant": "B", "codopant": "Zr", "share": 50}, "added_cations_1e14_per_cm2": {"B": 3.63, "Zr": 3.63}, "method": "Learned potentials made this structure. NEP89 quenched the two films, and PET-MAD relaxed them, and then, with every mass set to 25 u, melted the middle of the stack at 5000 K, held it at 3200 K for 4.5 ps, cooled it to 1400 K in 9 ps and then to 100 K, and relaxed it. r²SCAN at 500 eV (PAW, Γ point, dipole correction) then relaxed it for up to 12 steps, towards 0.12 eV/Å. Atoms tagged 0 stayed where the potentials put them, and those tagged 2 moved as one body. The undoped stacks' and crystalline oxides' values were calculated beforehand in the DFT code, with the same PAW files. A threshold shift is the vacuum step of a blank, which is the same stack with a layer of HfO₂, less this stack's.", "check_against_measurements": "This method missed its check: for six elements, differences between mean shifts were 0.32 V off, where 0.25 was allowed and predicting no change gives 0.44. That supports a large change's direction, and not its size. The other quantities are unchecked. No measured shift was compared for B. No measured shift was compared for Zr.", "limits": "There is no silicon channel, gate metal or fixed charge, and the layer was put at the interface by hand. The potentials have no explicit long-range electrostatics. PET-MAD's energies favour large dipoles more than r²SCAN's do, so it probably exaggerates differences between layers. The slab's free faces can set its gap. The melt's height is fixed by an assumed volume for each oxide, which the added thickness mostly repeats.", "note": "This is one small glass. Its step scatters from glass to glass by 0.6 to 1.2 V, depending on the layer, so only the mean of many is a prediction. A state's shares are as the DFT code divides it among the atoms, and another division would give other shares.", "zero_of_the_shifts": "The blank only adds HfO₂ to HfO₂, which should shift nothing, yet its vacuum step lies 0.26 ± 0.05 V from that of the stack with no layer, for an unknown cause. So the zero of these shifts is unsure by about that much, and those from the blank were mostly more negative than the measured ones. This layer's mean shift is negative from the blank and positive from the stack with no layer, so the calculation doesn't show which way it moves a threshold.", "threshold_shift_of_all_cells_V": {"mean": -0.126, "standard_error": 0.064, "cells": 127, "mean_from_the_stack_with_no_layer": 0.138}, "r2SCAN": {"vacuum_step_hafnia_less_silica_eV": -0.841, "slab_gap_eV": 4.093, "highest_filled_state_shares": {"O": 0.95, "Si": 0.0, "Hf": 0.05, "Zr": 0.0, "B": 0.0}, "lowest_empty_state_shares": {"O": 0.32, "Si": 0.02, "Hf": 0.07, "Zr": 0.58, "B": 0.01}, "threshold_shift_V": -0.777, "largest_force_left_eV_per_angstrom": 0.083, "dopants": {"B": {"effective_coordination_number": 2.96, "oxygen_bond_angstrom": 1.371, "share_of_its_oxygens_on_Si": 0.25, "share_of_its_oxygens_on_Hf": 0.5}, "Zr": {"effective_coordination_number": 5.15, "oxygen_bond_angstrom": 2.081, "share_of_its_oxygens_on_Si": 0.43, "share_of_its_oxygens_on_Hf": 0.52}}, "Si_O_Si_bridges": 40, "oxygens_on_one_Si": 16, "O_O_bonds": 0}, "structure_from_the_learned_potentials": {"cell_angstrom": [10.5, 10.5, 29.0], "elements": "O O O O Si O Si O O O O O Si O O Si Si Si O Si Si O O O Si O Si O O Si O O O Si O O O O O Si Si O O Si O O O O O Si Si O O O O O O Si Si O Si O O O Si Si O O Si O O Si O O Hf Hf O O O O O O O O O Hf Hf O Hf O Hf Hf Hf Hf O O Hf O Hf O O O O O O O O Hf Hf O Hf Hf Hf O O O Hf O O O O O O Hf O Hf O O O O O O Hf Hf O O O Hf O O O O Hf Hf O O Zr O O O O B Zr B O O O O B O B Zr Zr O O O", "tags": "1011000011011110101110010000111011011111000100010111010000001110010100101121121211222112121112222122121112122222112222212112111112122121111222121111111111111111111111", "positions_angstrom": [[4.31, 8.62, 9.75], [8.443, 6.073, 7.911], [5.321, 3.004, 14.356], [5.374, 9.685, 11.961], [9.724, 2.888, 8.392], [2.887, 0.908, 8.096], [4.263, 3.494, 7.064], [10.034, 6.24, 5.901], [0.891, 9.216, 10.144], [4.399, 1.713, 12.614], [4.219, 4.968, 6.397], [9.345, 6.553, 10.517], [3.51, 1.8, 9.357], [5.262, 6.075, 10.053], [8.685, 8.24, 12.838], [7.697, 0.242, 5.922], [2.816, 1.627, 12.226], [8.454, 5.959, 6.277], [7.908, 1.0, 11.805], [5.124, 4.501, 13.677], [6.351, 5.437, 11.01], [3.634, 6.554, 8.259], [2.22, 6.694, 6.095], [10.41, 0.539, 11.751], [1.938, 1.7, 7.01], [7.77, 4.581, 5.687], [6.352, 8.117, 6.181], [4.83, 7.526, 6.037], [7.528, 4.763, 10.082], [0.956, 9.857, 16.357], [9.5, 3.091, 12.15], [3.028, 2.708, 6.308], [8.919, 8.851, 9.109], [8.852, 5.463, 9.37], [8.655, 2.882, 7.204], [9.327, 1.963, 9.711], [7.056, 6.67, 11.798], [3.546, 4.965, 13.612], [2.668, 2.241, 10.694], [9.306, 1.69, 11.33], [7.491, 9.409, 8.565], [9.236, 10.458, 5.478], [0.541, 7.594, 7.996], [1.028, 9.857, 11.64], [6.641, 9.567, 5.449], [3.904, 3.24, 8.656], [10.012, 4.357, 9.027], [6.724, 9.746, 9.923], [6.643, 8.289, 7.764], [3.975, 7.017, 9.772], [9.38, 4.083, 13.454], [2.464, 0.05, 11.936], [7.672, 0.173, 7.556], [1.078, 8.57, 12.634], [0.144, 10.117, 7.763], [0.609, 8.67, 5.594], [5.844, 3.1, 6.893], [0.024, 8.908, 8.844], [0.727, 7.261, 6.395], [7.322, 1.73, 5.37], [8.657, 6.808, 11.998], [2.004, 2.266, 13.449], [2.939, 6.78, 10.998], [1.306, 0.767, 5.838], [0.179, 10.134, 6.133], [5.154, 9.845, 10.372], [0.671, 2.4, 7.811], [8.057, 3.738, 14.326], [3.73, 6.478, 6.662], [7.495, 7.1, 5.635], [4.679, 0.802, 9.872], [7.357, 3.101, 6.276], [5.349, 8.865, 19.794], [10.214, 8.678, 20.022], [7.434, 7.076, 23.202], [1.191, 3.614, 19.333], [7.86, 8.942, 16.617], [8.582, 1.826, 23.63], [1.632, 0.616, 15.63], [8.908, 3.578, 21.817], [8.167, 10.429, 19.023], [1.864, 6.253, 14.496], [3.331, 5.323, 23.628], [0.934, 3.574, 21.624], [0.895, 8.826, 23.583], [9.213, 8.927, 18.328], [8.706, 8.04, 15.063], [8.583, 8.824, 23.63], [6.089, 3.586, 19.454], [6.182, 3.578, 21.618], [3.906, 8.8, 17.93], [6.407, 10.175, 15.961], [1.164, 7.247, 19.547], [7.434, 3.576, 23.204], [3.337, 8.83, 23.627], [6.141, 8.828, 23.572], [4.773, 8.828, 22.097], [3.063, 3.281, 18.696], [10.025, 8.827, 22.108], [3.336, 1.827, 23.626], [8.282, 6.269, 16.04], [3.653, 3.576, 21.809], [5.354, 10.432, 17.718], [5.669, 4.203, 17.475], [2.7, 8.398, 19.45], [3.658, 7.077, 21.817], [5.84, 0.686, 14.209], [4.773, 1.828, 22.097], [7.437, 0.075, 23.204], [0.892, 1.828, 23.585], [10.025, 1.827, 22.109], [2.187, 3.575, 23.207], [6.292, 0.335, 19.515], [10.387, 10.453, 17.517], [8.906, 7.08, 21.812], [6.137, 5.327, 23.574], [2.187, 7.076, 23.208], [6.184, 7.075, 21.616], [0.936, 7.079, 21.623], [7.74, 1.252, 16.401], [3.657, 0.079, 21.81], [10.217, 2.164, 19.804], [4.783, 8.805, 15.886], [2.192, 0.076, 23.209], [8.562, 3.96, 17.424], [6.032, 6.893, 19.517], [10.437, 8.808, 15.547], [7.355, 5.202, 19.614], [5.06, 1.856, 20.006], [0.889, 5.331, 23.576], [4.8, 5.255, 19.926], [8.579, 5.329, 23.627], [4.77, 5.326, 22.099], [3.688, 4.892, 17.78], [6.141, 1.829, 23.571], [5.845, 5.46, 14.744], [10.256, 5.233, 19.858], [7.228, 4.548, 15.905], [7.79, 7.444, 18.728], [8.91, 0.076, 21.818], [0.935, 0.075, 21.628], [6.184, 0.076, 21.618], [8.919, 5.702, 18.4], [10.021, 5.33, 22.103], [8.281, 10.418, 14.526], [7.411, 2.185, 19.049], [2.551, 7.269, 12.906], [2.17, 9.004, 16.985], [10.32, 7.158, 17.961], [2.048, 5.563, 18.78], [0.562, 2.984, 17.498], [8.643, 0.992, 15.361], [1.135, 2.546, 15.325], [2.701, 5.224, 14.724], [0.165, 4.006, 14.395], [5.704, 4.483, 12.154], [2.804, 4.484, 15.898], [9.256, 5.68, 12.998], [5.11, 8.299, 14.648], [4.642, 6.919, 17.933], [5.164, 1.787, 13.725], [9.256, 1.886, 18.067], [7.16, 9.95, 12.726], [6.49, 8.556, 14.378], [4.229, 7.854, 13.748], [9.776, 1.68, 15.363]]}, "structure_after_r2SCAN": {"cell_angstrom": [10.5, 10.5, 29.0], "elements": "O O O O Si O Si O O O O O Si O O Si Si Si O Si Si O O O Si O Si O O Si O O O Si O O O O O Si Si O O Si O O O O O Si Si O O O O O O Si Si O Si O O O Si Si O O Si O O Si O O Hf Hf O O O O O O O O O Hf Hf O Hf O Hf Hf Hf Hf O O Hf O Hf O O O O O O O O Hf Hf O Hf Hf Hf O O O Hf O O O O O O Hf O Hf O O O O O O Hf Hf O O O Hf O O O O Hf Hf O O Zr O O O O B Zr B O O O O B O B Zr Zr O O O", "tags": "1011000011011110101110010000111011011111000100010111010000001110010100101121121211222112121112222122121112122222112222212112111112122121111222121111111111111111111111", "positions_angstrom": [[4.262, 8.654, 9.703], [8.443, 6.073, 7.911], [5.395, 2.966, 14.207], [5.341, 9.705, 11.913], [9.724, 2.888, 8.392], [2.887, 0.908, 8.096], [4.263, 3.494, 7.064], [10.034, 6.24, 5.901], [0.898, 9.196, 10.134], [4.438, 1.703, 12.485], [4.219, 4.968, 6.397], [9.372, 6.524, 10.416], [3.528, 1.796, 9.323], [5.338, 6.208, 10.029], [8.77, 8.238, 12.58], [7.697, 0.242, 5.922], [2.856, 1.62, 12.129], [8.454, 5.959, 6.277], [7.934, 1.092, 11.725], [5.107, 4.445, 13.497], [6.36, 5.399, 10.931], [3.634, 6.554, 8.259], [2.22, 6.694, 6.095], [10.431, 0.533, 11.712], [1.938, 1.7, 7.01], [7.77, 4.581, 5.687], [6.352, 8.117, 6.181], [4.83, 7.526, 6.037], [7.511, 4.716, 9.988], [1.033, 9.694, 16.002], [9.66, 3.147, 11.97], [3.028, 2.708, 6.308], [8.917, 8.859, 9.116], [8.841, 5.426, 9.328], [8.655, 2.882, 7.204], [9.342, 1.918, 9.65], [7.132, 6.514, 11.814], [3.526, 4.862, 13.416], [2.662, 2.234, 10.62], [9.362, 1.707, 11.267], [7.491, 9.409, 8.565], [9.236, 10.458, 5.478], [0.541, 7.594, 7.996], [1.055, 9.855, 11.617], [6.641, 9.567, 5.449], [3.904, 3.24, 8.656], [10.012, 4.357, 9.027], [6.729, 9.714, 9.947], [6.643, 8.289, 7.764], [3.982, 7.04, 9.746], [9.478, 4.08, 13.305], [2.5, 0.045, 11.853], [7.672, 0.173, 7.556], [1.129, 8.577, 12.612], [0.144, 10.117, 7.763], [0.609, 8.67, 5.594], [5.844, 3.1, 6.893], [0.024, 8.908, 8.844], [0.727, 7.261, 6.395], [7.322, 1.73, 5.37], [8.721, 6.765, 11.882], [2.043, 2.311, 13.296], [2.898, 6.725, 10.893], [1.306, 0.767, 5.838], [0.179, 10.134, 6.133], [5.123, 9.852, 10.337], [0.671, 2.4, 7.811], [8.078, 3.674, 13.995], [3.73, 6.478, 6.662], [7.495, 7.1, 5.635], [4.727, 0.816, 9.8], [7.357, 3.101, 6.276], [5.433, 8.647, 19.415], [10.315, 8.469, 19.638], [7.538, 6.852, 22.81], [1.29, 3.399, 19.031], [7.929, 8.748, 16.28], [8.685, 1.602, 23.238], [1.645, 0.46, 15.235], [9.012, 3.353, 21.425], [8.256, 10.199, 18.637], [1.896, 6.16, 14.395], [3.435, 5.098, 23.235], [1.038, 3.349, 21.232], [0.998, 8.601, 23.19], [9.325, 8.72, 17.95], [8.767, 7.825, 14.764], [8.687, 8.6, 23.238], [6.22, 3.353, 19.089], [6.286, 3.354, 21.225], [4.001, 8.6, 17.57], [6.479, 10.002, 15.66], [1.248, 7.027, 19.171], [7.538, 3.352, 22.811], [3.441, 8.606, 23.234], [6.245, 8.603, 23.179], [4.877, 8.604, 21.704], [3.131, 3.04, 18.356], [10.129, 8.602, 21.716], [3.44, 1.602, 23.234], [8.316, 6.066, 15.792], [3.757, 3.352, 21.417], [5.416, 10.249, 17.378], [5.725, 3.928, 17.134], [2.775, 8.181, 19.053], [3.761, 6.853, 21.425], [5.934, 0.651, 14.01], [4.877, 1.604, 21.704], [7.54, -0.149, 22.811], [0.996, 1.604, 23.192], [10.128, 1.603, 21.717], [2.29, 3.351, 22.815], [6.394, 0.116, 19.156], [10.488, 10.285, 17.174], [9.01, 6.855, 21.42], [6.24, 5.103, 23.182], [2.29, 6.852, 22.815], [6.287, 6.851, 21.223], [1.039, 6.855, 21.231], [7.791, 1.074, 16.138], [3.76, -0.145, 21.418], [10.318, 1.916, 19.466], [4.881, 8.592, 15.557], [2.295, -0.148, 22.816], [8.603, 3.735, 17.07], [6.141, 6.688, 19.133], [10.479, 8.617, 15.266], [7.446, 5.004, 19.208], [5.16, 1.641, 19.615], [0.993, 5.106, 23.183], [4.903, 5.022, 19.533], [8.683, 5.105, 23.234], [4.874, 5.102, 21.706], [3.782, 4.677, 17.513], [6.244, 1.605, 23.178], [5.853, 5.413, 14.533], [10.332, 5.017, 19.477], [7.225, 4.349, 15.623], [7.907, 7.253, 18.387], [9.013, -0.148, 21.425], [1.039, -0.149, 21.235], [6.288, -0.149, 21.225], [9.011, 5.5, 17.996], [10.124, 5.105, 21.71], [8.344, 10.298, 14.246], [7.545, 1.95, 18.773], [2.542, 7.188, 12.804], [2.284, 8.863, 16.58], [10.432, 6.946, 17.572], [2.154, 5.332, 18.503], [0.619, 2.804, 17.206], [8.686, 0.858, 15.087], [1.164, 2.435, 15.145], [2.697, 5.084, 14.543], [0.2, 3.975, 14.313], [5.645, 4.39, 11.963], [2.82, 4.293, 15.665], [9.401, 5.728, 12.936], [5.219, 8.125, 14.316], [4.738, 6.708, 17.567], [5.243, 1.748, 13.568], [9.338, 1.671, 17.74], [7.228, 9.926, 12.468], [6.579, 8.437, 14.04], [4.331, 7.676, 13.421], [9.794, 1.583, 15.088]]}, "run_times": ["melt and quench of 2 cells with the learned potential PET-MAD, 64 runs (166 atoms): 2,030 to 6,661 s each on 4 vCPUs (AMD EPYC, Intel Xeon).", "r²SCAN relaxation, 127 runs (166 atoms): 93 to 760 s each on 16 vCPUs (AMD EPYC, Intel Xeon).", "HSE06 single point, 4 runs (166 atoms): 392 to 608 s each on 16 vCPUs (AMD EPYC)."]}